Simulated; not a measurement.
{"material": "amorphous In₈₁Ge₁₉ oxide", "family": "amorphous oxide semiconductors", "design": {"base": "In", "second": "Ge", "second_percent": 19, "third": null, "third_percent": 0, "fourth": null, "fourth_percent": 0}, "nominal_atomic_percent": {"Ge": 7.32, "In": 31.21, "O": 61.46}, "method": "One cell of this glass, which learned potentials quenched from the melt and DFT then relaxed. One cell's values scatter about the glass's. Springs kept the hot anions from pairing. So fast a quench leaves more disorder than a real glass has, and the composition may really crystallise or unmix. VASP then calculated the cells in r²SCAN+rVV10 at one k-point, without spin. A cell counts as relaxed if no force is over 0.15 eV/Å. A learned potential proposes how the ions follow a strain or a field, and directions in which it slides are pinned. That can leave one cell's modulus a fifth too high. The moduli are Voigt's averages, an upper bound. Neighbours are counted within 1.32 times the cation's usual distance to its three nearest anions, and their means are over the cations. The mean bond length averages each kind of bond's median. The formation energy is from the elements' crystals and molecules, whose runs had their own cutoff and k-meshes, with no correction. The electrons' responses are plain r²SCAN's. ε∞ is from our DFT code, by perturbation theory on a 3×3×3 mesh, with the cells as VASP had relaxed them. The ions' part of κ is VASP's, with Born charges from a finite field at one k-point. The spectrum is VASP's, of independent electrons on a 3×3×3 mesh, with the empty bands raised by HSE06's shift. Tauc's line is fitted where α is 30,000 to 200,000 per cm, and no gap is given where it ends well below the cells' lowest transitions. The index is at 633 nm, from our DFT code's ε∞, with that spectrum's dispersion.", "check_against_measurements": {"summary": "Against measurements on dense films and bulk glasses of oxides and oxynitrides, this method's mean error, and its root-mean-square error in a change, were: density 1% low and 5% (45 cases); Young's modulus 18% low and 21% (29 cases); index 1% high and 3% (34 cases); dielectric constant κ 3% low and 37% (76 cases); Tauc gap 13% low and 23% (31 cases, and 1 with no value). Over amorphous materials of all sorts, they were 1% high and 2% for 50 bond lengths, and 1% high and 13% for 53 coordination numbers. No formation energy or thermal conductivity was compared. Those cases had ε∞ from VASP's finite field at one k-point, so the index and κ with our DFT code's ε∞ haven't been compared with measurements.", "properties": {"density": {"bar": "met", "least_change_taken_as_resolved": "12%"}, "Young's modulus": {"bar": "missed, with an error in a change of 21% (23% among films), against a bar of 11% and 64% for predicting no change", "least_change_taken_as_resolved": "26%"}, "refractive index": {"bar": "missed, with an error in a change of 4.1% among films, against a bar of 3.5% and 19% for predicting no change", "least_change_taken_as_resolved": "7%"}, "dielectric constant κ": {"bar": "missed, with an error in a change of 37% (45% among films), against a bar of 15% and 90% for predicting no change", "least_change_taken_as_resolved": "57%"}, "mean bond length": {"bar": "missed, with an error in a change of 2.7% among films, against a bar of 2% and 22% for predicting no change", "least_change_taken_as_resolved": "4%"}, "mean coordination number": {"bar": "missed, with an error in a change of 13% (15% among films), against a bar of 10% and 69% for predicting no change", "least_change_taken_as_resolved": "17%"}}}, "atoms_in_the_cell": {"Ge": 8, "In": 32, "O": 64}, "density_g_per_cm3": 6.524, "youngs_modulus_gpa": 111.134, "mean_coordination": 5.6, "mean_bond_length_angstrom": 2.109, "formation_energy_ev_per_atom": -1.796, "static_dielectric_constant": 15.879, "refractive_index": 2.123, "bulk_modulus_gpa": 113.617, "shear_modulus_gpa": 41.562, "electronic_dielectric_constant": 4.266, "hse06_gap_between_levels_at_gamma_ev": 2.273, "failures": [], "structure_from_the_learned_potential": {"cubic_cell_side_angstrom": 11.067, "positions_angstrom": {"Ge": [[7.956, 1.13, 9.105], [3.335, 8.0, 10.408], [0.028, 3.277, 5.506], [6.458, 6.3, 4.779], [8.081, 2.842, 0.811], [8.787, 8.667, 0.377], [1.477, 5.676, 0.134], [1.507, 1.414, 10.764]], "In": [[8.14, 3.511, 3.925], [5.334, 1.081, 7.278], [10.302, 3.732, 9.329], [8.694, 8.571, 3.693], [2.257, 2.338, 7.37], [0.041, 5.961, 3.65], [8.439, 0.693, 5.617], [4.639, 7.403, 7.48], [3.171, 4.855, 3.844], [7.57, 0.13, 2.402], [11.053, 3.25, 2.026], [7.696, 9.08, 7.275], [5.062, 4.693, 1.299], [1.53, 5.594, 6.659], [4.862, 4.189, 6.608], [5.153, 1.933, 3.675], [1.777, 0.598, 4.324], [7.3, 6.226, 9.396], [10.797, 10.82, 2.058], [2.158, 8.443, 4.083], [5.23, 9.508, 4.828], [5.583, 7.757, 1.848], [10.709, 8.874, 6.139], [2.474, 9.913, 7.358], [10.682, 10.815, 9.179], [3.597, 10.561, 1.929], [10.581, 7.402, 9.19], [4.09, 4.831, 9.403], [8.455, 5.83, 1.379], [4.995, 1.695, 10.924], [5.876, 9.676, 9.981], [9.095, 5.949, 6.709]], "O": [[9.025, 4.092, 0.072], [3.665, 8.681, 6.069], [4.16, 6.2, 2.31], [1.987, 6.403, 4.588], [3.504, 8.897, 8.908], [0.741, 1.427, 2.703], [0.069, 6.979, 7.18], [3.837, 0.331, 3.927], [0.914, 1.738, 5.802], [7.24, 1.545, 3.988], [0.344, 5.54, 9.838], [4.486, 6.737, 10.298], [8.748, 4.79, 8.427], [6.58, 6.048, 0.522], [3.103, 6.034, 7.901], [5.364, 3.65, 10.649], [1.654, 10.008, 2.681], [7.35, 1.736, 7.597], [4.064, 3.018, 8.229], [8.982, 10.332, 1.143], [6.978, 3.596, 2.013], [2.826, 4.617, 11.047], [6.482, 10.562, 6.185], [10.049, 9.091, 10.249], [4.246, 9.143, 0.428], [9.27, 7.773, 1.884], [6.164, 7.688, 5.817], [5.548, 0.716, 1.707], [9.395, 10.424, 6.918], [5.756, 5.512, 8.043], [2.81, 4.022, 5.879], [0.875, 3.827, 3.928], [9.49, 4.738, 2.844], [6.742, 9.453, 3.28], [1.352, 9.911, 5.459], [1.499, 1.165, 9.008], [7.613, 5.074, 5.34], [9.138, 1.959, 1.902], [6.222, 8.223, 8.576], [7.048, 6.753, 3.197], [7.803, 10.459, 9.199], [9.659, 1.597, 9.204], [4.95, 5.44, 4.932], [8.669, 7.439, 8.154], [7.317, 1.727, 10.71], [10.554, 5.05, 5.526], [4.082, 3.383, 2.717], [10.978, 7.997, 4.065], [0.734, 5.349, 1.682], [4.102, 8.794, 3.179], [8.895, 6.93, 10.663], [0.5, 0.042, 0.083], [5.405, 2.464, 5.676], [0.57, 2.894, 11.042], [3.357, 0.598, 6.8], [0.613, 9.37, 8.117], [9.47, 2.562, 5.253], [3.052, 1.138, 0.509], [5.179, 0.421, 9.325], [1.764, 7.466, 11.001], [9.308, 10.63, 3.839], [8.802, 7.949, 5.646], [6.976, 8.82, 0.462], [0.506, 3.69, 7.408]]}}, "structure_relaxed_by_dft": {"cubic_cell_side_angstrom": 11.035, "positions_angstrom": {"Ge": [[7.935, 1.132, 9.076], [3.316, 7.979, 10.368], [0.017, 3.268, 5.506], [6.428, 6.3, 4.768], [8.051, 2.831, 0.816], [8.777, 8.628, 0.382], [1.478, 5.638, 0.137], [1.503, 1.418, 10.732]], "In": [[8.091, 3.504, 3.937], [5.325, 1.098, 7.246], [10.259, 3.719, 9.303], [8.673, 8.552, 3.689], [2.252, 2.335, 7.344], [0.016, 5.964, 3.637], [8.423, 0.684, 5.586], [4.615, 7.388, 7.45], [3.129, 4.835, 3.816], [7.551, 0.125, 2.38], [11.016, 3.228, 2.034], [7.668, 9.051, 7.25], [5.021, 4.684, 1.285], [1.529, 5.582, 6.636], [4.874, 4.175, 6.562], [5.148, 1.924, 3.634], [1.785, 0.611, 4.321], [7.265, 6.216, 9.377], [10.786, 10.758, 2.061], [2.171, 8.418, 4.096], [5.202, 9.518, 4.808], [5.547, 7.729, 1.84], [10.678, 8.85, 6.128], [2.462, 9.909, 7.337], [10.639, 10.77, 9.166], [3.582, 10.53, 1.916], [10.569, 7.374, 9.17], [4.095, 4.809, 9.356], [8.42, 5.809, 1.384], [4.984, 1.699, 10.872], [5.87, 9.649, 9.964], [9.057, 5.935, 6.7]], "O": [[8.992, 4.084, 0.075], [3.638, 8.66, 6.035], [4.093, 6.187, 2.29], [1.964, 6.383, 4.587], [3.481, 8.874, 8.866], [0.766, 1.413, 2.679], [0.07, 6.957, 7.161], [3.838, 0.324, 3.918], [0.895, 1.719, 5.799], [7.223, 1.525, 3.96], [0.347, 5.502, 9.807], [4.475, 6.716, 10.262], [8.7, 4.779, 8.411], [6.545, 6.038, 0.532], [3.078, 6.029, 7.898], [5.384, 3.651, 10.598], [1.659, 9.95, 2.662], [7.335, 1.752, 7.569], [4.079, 2.987, 8.199], [8.97, 10.295, 1.146], [6.939, 3.583, 2.019], [2.837, 4.582, 11.012], [6.465, 10.544, 6.174], [10.06, 9.052, 10.247], [4.226, 9.121, 0.416], [9.271, 7.733, 1.897], [6.14, 7.694, 5.804], [5.528, 0.701, 1.683], [9.369, 10.397, 6.902], [5.737, 5.503, 7.999], [2.814, 3.999, 5.866], [0.88, 3.805, 3.927], [9.452, 4.715, 2.848], [6.733, 9.433, 3.288], [1.349, 9.899, 5.445], [1.5, 1.159, 8.972], [7.56, 5.054, 5.346], [9.118, 1.947, 1.899], [6.193, 8.206, 8.552], [7.023, 6.729, 3.18], [7.81, 10.422, 9.188], [9.639, 1.602, 9.18], [4.907, 5.457, 4.907], [8.65, 7.435, 8.152], [7.292, 1.71, 10.687], [10.494, 5.039, 5.497], [4.055, 3.366, 2.696], [10.948, 7.995, 4.065], [0.744, 5.33, 1.695], [4.102, 8.764, 3.161], [8.875, 6.897, 10.64], [0.501, 0.04, 0.085], [5.427, 2.468, 5.626], [0.566, 2.898, 11.014], [3.358, 0.608, 6.749], [0.616, 9.337, 8.1], [9.427, 2.552, 5.244], [3.056, 1.129, 0.492], [5.183, 0.416, 9.28], [1.742, 7.433, 10.95], [9.31, 10.601, 3.844], [8.765, 7.904, 5.634], [6.961, 8.794, 0.479], [0.494, 3.686, 7.391]]}}, "run_times": ["r²SCAN response to a field in our DFT code, 4 runs (101 to 104 atoms): 28 to 32 s each on one H100."]}